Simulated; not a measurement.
{"formula": "C12H18O5", "space_group": "Pc", "property": "electric field gradients and quadrupole couplings", "method": {"name": "r²SCAN+rVV10", "program": "dft", "known_error": "In our tests on 74 crystals, 83 quadrupole couplings of various elements lay typically 10% from the measured ones, and within 25% four times in five, though small ones can be far off."}, "notes": ["The gradients are for atoms at rest. Vzz is the tensor's principal value of largest size. A coupling is the size of eQVzz/h, for the isotope's tabulated quadrupole moment Q (Stone, IAEA, INDC(NDS)-0833, 2021). A site's number counts its element's sites in the structure's order.", "Our tests had no ²H. Where water or a CH₃, NH₃ or NH₄ group turns, a measured coupling is an average, and can be far smaller.", "The remaining notes are on the crystal's structure and ground state.", "In a crystal of molecules, the gap in r²SCAN+rVV10 was typically 35 to 45% narrower than by G₀W₀ in our tests."], "caution": "Some of these results are doubtful; see the notes after them.", "structure": {"cell": {"a": 7.461, "b": 8.57, "c": 11.672, "beta": 129.67}, "sites": [["C", "2a", 0, 0.0088, 0], ["C", "2a", 0.0107, 0.2665, 0.1116], ["C", "2a", 0.0318, 0.1056, 0.904], ["C", "2a", 0.0604, 0.3475, 0.0154], ["C", "2a", 0.2379, 0.0553, 0.6346], ["C", "2a", 0.232, 0.4809, 0.097], ["C", "2a", 0.3833, 0.1307, 0.6024], ["C", "2a", 0.6218, 0.3865, 0.0255], ["C", "2a", 0.7598, 0.2253, 0.4786], ["C", "2a", 0.8442, 0.1327, 0.4122], ["C", "2a", 0.8808, 0.3773, 0.1366], ["C", "2a", 0.8853, 0.1103, 0.0456], ["H", "2a", 0.1218, 0.0424, 0.8732], ["H", "2a", 0.1811, 0.2474, 0.2202], ["H", "2a", 0.1728, 0.4363, 0.6375], ["H", "2a", 0.2457, 0.4608, 0.52], ["H", "2a", 0.2764, 0.187, 0.4933], ["H", "2a", 0.4035, 0.4373, 0.1914], ["H", "2a", 0.484, 0.0386, 0.6012], ["H", "2a", 0.5033, 0.2143, 0.6896], ["H", "2a", 0.5478, 0.2912, 0.0459], ["H", "2a", 0.5581, 0.3745, 0.9121], ["H", "2a", 0.5625, 0.4958, 0.0388], ["H", "2a", 0.6032, 0.1683, 0.4483], ["H", "2a", 0.7154, 0.3427, 0.4323], ["H", "2a", 0.7039, 0.1292, 0.9471], ["H", "2a", 0.8828, 0.4494, 0.8237], ["H", "2a", 0.8611, 0.1406, 0.802], ["H", "2a", 0.8843, 0.05, 0.1275], ["H", "2a", 0.8874, 0.2292, 0.6001], ["O", "2a", 0.1704, 0.2387, 0.9852], ["O", "2a", 0.3043, 0.0451, 0.7602], ["O", "2a", 0.7904, 0.1662, 0.2927], ["O", "2a", 0.8471, 0.3972, 0.8824], ["O", "2a", 0.9934, 0.4592, 0.2486]], "relaxed_in": "r²SCAN+rVV10", "starting_structure": "a measured one from the Crystallography Open Database"}, "values": {"sites": {"C1": {"Vzz_1e21_V_per_m2": -0.79, "asymmetry": 0.49}, "C2": {"Vzz_1e21_V_per_m2": -0.68, "asymmetry": 0.29}, "C3": {"Vzz_1e21_V_per_m2": 3.65, "asymmetry": 0.51}, "C4": {"Vzz_1e21_V_per_m2": -3.12, "asymmetry": 0.86}, "C5": {"Vzz_1e21_V_per_m2": 5.24, "asymmetry": 0.11}, "C6": {"Vzz_1e21_V_per_m2": 0.72, "asymmetry": 0.27}, "C7": {"Vzz_1e21_V_per_m2": 0.69, "asymmetry": 0.83}, "C8": {"Vzz_1e21_V_per_m2": 0.9, "asymmetry": 0.1}, "C9": {"Vzz_1e21_V_per_m2": 0.7, "asymmetry": 1.0}, "C10": {"Vzz_1e21_V_per_m2": 5.15, "asymmetry": 0.12}, "C11": {"Vzz_1e21_V_per_m2": 5.73, "asymmetry": 0.21}, "C12": {"Vzz_1e21_V_per_m2": 1.2, "asymmetry": 0.97}, "H1": {"Vzz_1e21_V_per_m2": 2.69, "asymmetry": 0.04, "isotope": "2H", "quadrupole_coupling_size_MHz": 0.186, "highest_NQR_line_MHz": 0.142}, "H2": {"Vzz_1e21_V_per_m2": 2.71, "asymmetry": 0.0, "isotope": "2H", "quadrupole_coupling_size_MHz": 0.187, "highest_NQR_line_MHz": 0.14}, "H3": {"Vzz_1e21_V_per_m2": 2.82, "asymmetry": 0.04, "isotope": "2H", "quadrupole_coupling_size_MHz": 0.195, "highest_NQR_line_MHz": 0.148}, "H4": {"Vzz_1e21_V_per_m2": 2.8, "asymmetry": 0.03, "isotope": "2H", "quadrupole_coupling_size_MHz": 0.193, "highest_NQR_line_MHz": 0.146}, "H5": {"Vzz_1e21_V_per_m2": 2.76, "asymmetry": 0.04, "isotope": "2H", "quadrupole_coupling_size_MHz": 0.191, "highest_NQR_line_MHz": 0.145}, "H6": {"Vzz_1e21_V_per_m2": 2.81, "asymmetry": 0.03, "isotope": "2H", "quadrupole_coupling_size_MHz": 0.194, "highest_NQR_line_MHz": 0.147}, "H7": {"Vzz_1e21_V_per_m2": 2.71, "asymmetry": 0.02, "isotope": "2H", "quadrupole_coupling_size_MHz": 0.187, "highest_NQR_line_MHz": 0.141}, "H8": {"Vzz_1e21_V_per_m2": 2.72, "asymmetry": 0.02, "isotope": "2H", "quadrupole_coupling_size_MHz": 0.188, "highest_NQR_line_MHz": 0.142}, "H9": {"Vzz_1e21_V_per_m2": 2.72, "asymmetry": 0.02, "isotope": "2H", "quadrupole_coupling_size_MHz": 0.188, "highest_NQR_line_MHz": 0.142}, "H10": {"Vzz_1e21_V_per_m2": 2.82, "asymmetry": 0.04, "isotope": "2H", "quadrupole_coupling_size_MHz": 0.195, "highest_NQR_line_MHz": 0.148}, "H11": {"Vzz_1e21_V_per_m2": 2.85, "asymmetry": 0.03, "isotope": "2H", "quadrupole_coupling_size_MHz": 0.197, "highest_NQR_line_MHz": 0.149}, "H12": {"Vzz_1e21_V_per_m2": 2.75, "asymmetry": 0.01, "isotope": "2H", "quadrupole_coupling_size_MHz": 0.19, "highest_NQR_line_MHz": 0.143}, "H13": {"Vzz_1e21_V_per_m2": 2.77, "asymmetry": 0.03, "isotope": "2H", "quadrupole_coupling_size_MHz": 0.191, "highest_NQR_line_MHz": 0.145}, "H14": {"Vzz_1e21_V_per_m2": 2.64, "asymmetry": 0.06, "isotope": "2H", "quadrupole_coupling_size_MHz": 0.183, "highest_NQR_line_MHz": 0.14}, "H15": {"Vzz_1e21_V_per_m2": 3.13, "asymmetry": 0.17, "isotope": "2H", "quadrupole_coupling_size_MHz": 0.216, "highest_NQR_line_MHz": 0.171}, "H16": {"Vzz_1e21_V_per_m2": 2.7, "asymmetry": 0.05, "isotope": "2H", "quadrupole_coupling_size_MHz": 0.186, "highest_NQR_line_MHz": 0.142}, "H17": {"Vzz_1e21_V_per_m2": 2.74, "asymmetry": 0.05, "isotope": "2H", "quadrupole_coupling_size_MHz": 0.189, "highest_NQR_line_MHz": 0.144}, "H18": {"Vzz_1e21_V_per_m2": 2.76, "asymmetry": 0.03, "isotope": "2H", "quadrupole_coupling_size_MHz": 0.19, "highest_NQR_line_MHz": 0.144}, "O1": {"Vzz_1e21_V_per_m2": 17.6, "asymmetry": 1.0, "isotope": "17O", "quadrupole_coupling_size_MHz": 10.9, "highest_NQR_line_MHz": 2.88}, "O2": {"Vzz_1e21_V_per_m2": -17.8, "asymmetry": 0.35, "Vzz_axis": "at 89° to its shortest bond (to C)", "isotope": "17O", "quadrupole_coupling_size_MHz": 11.0, "highest_NQR_line_MHz": 3.24}, "O3": {"Vzz_1e21_V_per_m2": -18.0, "asymmetry": 0.37, "Vzz_axis": "at 90° to its shortest bond (to C)", "isotope": "17O", "quadrupole_coupling_size_MHz": 11.2, "highest_NQR_line_MHz": 3.26}, "O4": {"Vzz_1e21_V_per_m2": 15.3, "asymmetry": 0.91, "Vzz_axis": "at 48° to the line to its nearest atom, an H", "isotope": "17O", "quadrupole_coupling_size_MHz": 9.5, "highest_NQR_line_MHz": 2.55}, "O5": {"Vzz_1e21_V_per_m2": -17.0, "asymmetry": 0.2, "Vzz_axis": "at 88° to its shortest bond (to C)", "isotope": "17O", "quadrupole_coupling_size_MHz": 10.5, "highest_NQR_line_MHz": 3.13}}}, "ground_state": {"method": "r²SCAN+rVV10", "program": "dft", "energy_above_hull_meV_per_atom": 170, "magnetic_order": "none"}, "notes_on_the_results": {"notes": ["By Löwdin's projections, O1's p orbital along the axis of Vzz holds 1.25 electrons, and the two across it 1.75 each on average; O2's p orbital along the axis of Vzz holds 1.84 electrons, and the two across it 1.44 each on average; O3's p orbital along the axis of Vzz holds 1.85 electrons, and the two across it 1.43 each on average. These counts move charge from anions to cations, so they compare only between sites with like neighbours, and to about 0.03 electron. In our tests such counts followed large changes of a gradient, but not always those of about 10%.", "Where the asymmetry is near 1, Vzz's sign and axis say little.", "The remaining notes are on the crystal's structure and ground state.", "Its volume ends 6% smaller than in the measured structure from which it began. The calculation leaves out thermal and zero-point expansion."]}, "run_times": {"this_property": ["r²SCAN+rVV10 single point with electric field gradients (70 atoms, 72 k-points): 46 s on 16 vCPUs (Intel Xeon).", "r²SCAN+rVV10 single point (70 atoms, 72 k-points): 66 s on 16 vCPUs (Intel Xeon).", "Together these used 30 vCPU-minutes."]}}